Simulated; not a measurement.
{"formula": "Ca2LaTaN4", "space_group": "Pmn2_1", "property": "relaxed structure and formation energy", "method": {"name": "r²SCAN", "program": "dft", "known_error": "On compounds other than oxides and halides in our tests, it missed measured formation enthalpies by 0.06 eV per atom and volumes by 1.6% on average. Its competing phases and elements may have used any of our builds. Put on one zero, their energies agreed within 0.13 meV per atom in nine of ten, but about one magnetic run in fifty ended in another state."}, "notes": ["A learned potential took the relaxation's first steps, and DFT finished it. No distortion of lower symmetry was looked for, except any that an order of spins or orbitals brings, so the crystal may be unstable against one.", "The values with spin–orbit coupling rest on a further run, with no atom moved. All the others leave it out.", "The hull is built from a list of measured and predicted phases of these elements, in the same method. Most of those were relaxed by a learned potential and then loosely by DFT, which in a few left the potential's cell as it was.", "In our tests the cohesive energies of 22 transition metals missed by 0.4 eV per atom on average, and a compound carries its elements' errors in proportion.", "A label such as N1 counts that element's sites, in the structure's order.", "Our list of phases has no other structure of this formula, so none was compared.", "The gap in r²SCAN is typically 20 to 30% too narrow, by our tests."], "values": {"formation_energy_eV_per_atom": -1.494, "energy_above_hull_meV_per_atom": 0, "cohesive_energy_eV_per_atom": 5.9, "band_gap_eV": 2.53, "gap_is_direct": true, "least_direct_gap_eV": 2.53, "density_g_per_cm3": 5.38, "volume_Å3_per_atom": 17.6, "magnetic_order": "none", "formation_energy_with_spin_orbit_eV_per_atom": -1.493, "band_gap_with_spin_orbit_eV": 2.52, "least_direct_gap_with_spin_orbit_eV": 2.52, "dimensions_of_bonding": 3, "is_polar": true, "nearest_neighbours_Å": {"Ta–N": 1.92, "Ca–N": 2.29, "La–N": 2.33}, "neighbours": {"Ca": "5 N (4 at 2.29 to 2.45 and 1 at 3.02 Å) [distorted CaN₅ trigonal bipyramid]", "La": "5 N (4 at 2.33 to 2.54 and 1 at 2.91 Å), 4 Ta (1 at 3.39, 1 at 3.64 and 2 at 3.86 Å) and 6 Ca (2 at 3.53, 2 at 3.54 and 2 at 3.80 Å) [distorted LaN₅ trigonal bipyramid]", "Ta": "4 N (1 at 1.92, 2 at 1.97 and 1 at 1.98 Å), 6 Ca (2 at 3.37, 2 at 3.61 and 2 at 3.79 Å) and 4 La (1 at 3.39, 1 at 3.64 and 2 at 3.86 Å)", "N1": "1 Ta at 1.98 Å, 2 Ca at 2.45 Å and 2 La at 2.54 and 2.91 Å", "N2": "1 Ta at 1.92 Å, 2 Ca at 2.29 Å and 1 La at 2.33 Å", "N3": "1 Ta at 1.97 Å, 3 Ca (1 at 2.38, 1 at 2.42 and 1 at 3.02 Å) and 1 La at 2.46 Å"}, "shortest_distances_of_other_pairs_Å": {"Ca–Ca": 3.51}, "lowest_mixture_of_other_formulas": [{"formula": "Ca2TaN3", "space_group": "Cmc2_1", "share_of_atoms": 0.75, "formation_energy_eV_per_atom": -1.48, "structure_is_by_analogy": true}, {"formula": "LaN", "space_group": "I4mm", "share_of_atoms": 0.25, "formation_energy_eV_per_atom": -1.531, "structure_is_from": "our own calculations"}], "energy_above_that_mixture_meV_per_atom": -1}, "structure": {"cell": {"a": 7.709, "b": 6.746, "c": 5.414}, "sites": [["Ca", "4b", 0.2468, 0.1661, 0], ["La", "2a", 0, 0.3498, 0.4983], ["Ta", "2a", 0, 0.6813, 0.0288], ["N", "2a", 0, 0.3929, 0.9641], ["N", "2a", 0, 0.6822, 0.3834], ["N", "4b", 0.2187, 0.8173, 0.9446]], "relaxed_in": "r²SCAN", "before_relaxation": {"source": "a calculated one from the Alexandria database", "space_group": "Pmn2_1", "cell": {"a": 7.697, "b": 6.751, "c": 5.514}, "sites": [["Ca", "4b", 0.247, 0.1663, 0], ["La", "2a", 0, 0.3508, 0.4981], ["Ta", "2a", 0, 0.68, 0.0244], ["N", "2a", 0, 0.3914, 0.9542], ["N", "2a", 0, 0.6807, 0.376], ["N", "4b", 0.22, 0.8166, 0.9371]]}}, "notes_on_the_results": {"notes": ["Through its 5 N, Ca shares edges with 2 Ca, 2 La and 1 Ta, and corners with 4 Ca (Ca–N–Ca 102 to 168°), 2 La and 3 Ta. Through its 5 N, La shares edges with 4 Ca and 1 Ta, and corners with 4 Ca, 2 La (La–N–La 168°) and 3 Ta. Through its 4 N, Ta shares edges with 2 Ca and 1 La, and corners with 6 Ca and 3 La.", "The formation energy is relative to fcc Ca, double hcp La, bcc Ta and N₂ molecules.", "The LaN in the mixture lies 12 meV per atom below a measured form, which is in space group Fm-3m (COD 1537959).", "No moments survive from a start with parallel spins.", "The band gap is direct, at the zone-boundary point k = (0, 0.5, 0). Here k is in the reciprocal axes of the conventional cell."]}, "run_times": {"relaxation_and_ground_state": ["The learned potential PET-MAD, first guess at the structure, which DFT may not use (16 atoms): 15 s on 4 vCPUs (AMD EPYC).", "r²SCAN single point, 3 runs (16 atoms): from 10 s (24 k-points) to 32 s (144 k-points) on 4 vCPUs (AMD EPYC), summing to 66 s.", "r²SCAN relaxation (16 atoms, 36 k-points, 6 steps): 25 s on 4 vCPUs (AMD EPYC).", "r²SCAN single point with band energies (16 atoms, 36 k-points, bands at 73 k-points): 12 s on 16 vCPUs (AMD EPYC).", "r²SCAN single point with band energies, 2 runs (16 atoms, 36 k-points): 16 s (bands at 7 k-points) and 20 s (bands at 13 k-points) on 4 vCPUs (AMD EPYC).", "r²SCAN+SOC single point with band energies (16 atoms, 24 k-points, bands at 14 k-points): 18 s on 16 vCPUs (AMD EPYC).", "Together these used 17 vCPU-minutes."]}}